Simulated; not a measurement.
{"material": "amorphous Hf₆₄Al₃₆ oxide", "family": "amorphous high-κ oxides", "design": {"base": "Hf", "second": "Al", "second_percent": 36, "third": null, "third_percent": 0, "fourth": null, "fourth_percent": 0, "nitrogen": 0}, "nominal_atomic_percent": {"Al": 12.77, "Hf": 22.7, "O": 64.54}, "method": "One cell of this glass, which learned potentials quenched from the melt and DFT then relaxed. One cell's values scatter about the glass's. Springs kept the hot anions from pairing. So fast a quench leaves more disorder than a real glass has, and the composition may really crystallise or unmix. VASP then calculated the cells in r²SCAN+rVV10 at one k-point, without spin. A cell counts as relaxed if no force is over 0.15 eV/Å. A learned potential proposes how the ions follow a strain or a field, and directions in which it slides are pinned. That can leave one cell's modulus a fifth too high. The moduli are Voigt's averages, an upper bound. Neighbours are counted within 1.32 times the cation's usual distance to its three nearest anions, and their means are over the cations. The mean bond length averages each kind of bond's median. The formation energy is from the elements' crystals and molecules, whose runs had their own cutoff and k-meshes, with no correction. The electrons' responses are plain r²SCAN's. The spectrum is of independent electrons on a finer mesh, with the empty bands raised by HSE06's shift. Tauc's line is fitted where α is 30,000 to 200,000 per cm, and no gap is given where it ends well below the cells' lowest transitions. The index is at 633 nm, from ε∞ in a finite field, with that spectrum's dispersion.", "check_against_measurements": {"summary": "Against measurements on dense films and bulk glasses of oxides and oxynitrides, this method's mean error, and its root-mean-square error in a change, were: density 1% low and 5% (45 cases); Young's modulus 18% low and 21% (29 cases); index 1% high and 3% (34 cases); dielectric constant κ 3% low and 37% (76 cases); Tauc gap 13% low and 23% (31 cases, and 1 with no value). Over amorphous materials of all sorts, they were 1% high and 2% for 50 bond lengths, and 1% high and 13% for 53 coordination numbers. No formation energy or thermal conductivity was compared.", "properties": {"density": {"bar": "met", "least_change_taken_as_resolved": "12%"}, "Young's modulus": {"bar": "missed, with an error in a change of 21% (23% among films), against a bar of 11% and 64% for predicting no change", "least_change_taken_as_resolved": "26%"}, "refractive index": {"bar": "missed, with an error in a change of 4.1% among films, against a bar of 3.5% and 19% for predicting no change", "least_change_taken_as_resolved": "7%"}, "dielectric constant κ": {"bar": "missed, with an error in a change of 37% (45% among films), against a bar of 15% and 90% for predicting no change", "least_change_taken_as_resolved": "57%"}, "Tauc gap": {"bar": "missed, with an error in a change of 23%, against a bar of 9% and 39% for predicting no change", "least_change_taken_as_resolved": "26%"}, "mean bond length": {"bar": "missed, with an error in a change of 2.7% among films, against a bar of 2% and 22% for predicting no change", "least_change_taken_as_resolved": "4%"}, "mean coordination number": {"bar": "missed, with an error in a change of 13% (15% among films), against a bar of 10% and 69% for predicting no change", "least_change_taken_as_resolved": "17%"}}}, "atoms_in_the_cell": {"Al": 12, "Hf": 22, "O": 62}, "density_g_per_cm3": 7.571, "youngs_modulus_gpa": 152.197, "mean_coordination": 5.706, "mean_bond_length_angstrom": 2.022, "formation_energy_ev_per_atom": -3.546, "static_dielectric_constant": 15.431, "refractive_index": 1.962, "tauc_gap_ev": 5.546, "bulk_modulus_gpa": 146.26, "shear_modulus_gpa": 57.365, "electronic_dielectric_constant": 3.751, "hse06_gap_between_levels_at_gamma_ev": 5.296, "failures": [], "structure_from_the_learned_potential": {"cubic_cell_side_angstrom": 10.496, "positions_angstrom": {"Al": [[6.293, 2.745, 6.796], [4.815, 9.003, 6.395], [1.187, 1.027, 3.813], [8.31, 5.831, 3.488], [6.06, 0.893, 4.574], [9.439, 9.487, 1.239], [7.795, 5.123, 7.636], [8.663, 1.719, 2.81], [7.072, 0.787, 8.471], [0.384, 3.526, 2.951], [7.674, 6.018, 0.072], [10.101, 3.034, 7.987]], "Hf": [[9.316, 1.165, 5.731], [6.145, 4.327, 2.116], [9.905, 9.647, 8.83], [1.827, 8.817, 1.381], [2.953, 8.495, 8.685], [3.707, 1.699, 2.206], [6.473, 0.381, 1.131], [4.88, 7.458, 1.508], [1.118, 1.709, 0.456], [5.57, 5.993, 5.329], [2.856, 6.955, 4.142], [0.261, 6.36, 9.184], [6.695, 8.368, 9.084], [0.045, 8.496, 3.97], [2.749, 4.89, 7.726], [8.529, 7.888, 6.327], [3.42, 3.119, 4.968], [2.706, 5.001, 0.965], [8.58, 3.18, 0.022], [0.033, 4.904, 5.52], [1.959, 0.776, 7.221], [4.109, 2.363, 9.435]], "O": [[7.956, 1.399, 9.913], [9.448, 9.483, 5.446], [6.952, 4.37, 0.103], [1.534, 3.891, 4.539], [8.809, 7.33, 4.28], [6.126, 10.211, 9.667], [0.949, 6.74, 4.926], [2.784, 6.967, 1.983], [2.998, 1.308, 4.186], [1.169, 4.794, 2.04], [7.669, 1.613, 6.947], [4.296, 3.542, 3.064], [7.777, 1.29, 4.344], [1.579, 2.17, 2.445], [9.413, 5.576, 10.371], [4.855, 6.593, 3.461], [7.971, 9.579, 7.84], [8.882, 5.81, 6.398], [5.426, 0.897, 2.928], [2.376, 1.366, 9.201], [2.427, 6.864, 7.777], [2.882, 2.985, 0.593], [1.319, 9.605, 8.196], [0.373, 10.235, 2.902], [7.365, 2.661, 1.943], [2.122, 8.683, 3.59], [10.081, 2.006, 3.921], [1.111, 7.941, 10.09], [7.574, 5.92, 1.917], [6.291, 7.188, 0.113], [2.733, 2.772, 6.918], [9.867, 3.09, 6.224], [4.976, 8.252, 8.067], [3.745, 5.082, 5.789], [9.842, 2.599, 1.562], [1.919, 5.315, 9.708], [4.046, 7.672, 5.537], [4.15, 4.232, 8.888], [10.304, 8.098, 1.983], [7.604, 6.51, 8.678], [0.086, 2.896, 9.689], [6.816, 4.981, 4.068], [9.594, 4.655, 3.73], [0.156, 10.38, 0.205], [5.328, 2.352, 5.395], [10.222, 1.083, 7.799], [0.656, 4.735, 7.605], [6.386, 4.519, 6.781], [8.544, 3.778, 8.462], [6.614, 7.42, 6.184], [5.622, 1.895, 8.206], [0.916, 0.625, 5.53], [3.596, 8.397, 0.124], [9.92, 7.793, 7.888], [5.887, 10.041, 5.596], [8.614, 8.828, 10.286], [5.796, 9.156, 1.79], [5.092, 1.834, 0.606], [8.337, 0.141, 1.967], [3.478, 9.983, 7.123], [4.718, 5.351, 1.114], [2.639, 0.19, 1.273]]}}, "structure_relaxed_by_dft": {"cubic_cell_side_angstrom": 10.477, "positions_angstrom": {"Al": [[6.292, 2.742, 6.781], [4.812, 8.976, 6.384], [1.203, 1.006, 3.803], [8.282, 5.805, 3.485], [6.055, 0.888, 4.557], [9.422, 9.467, 1.245], [7.768, 5.118, 7.623], [8.661, 1.724, 2.802], [7.063, 0.788, 8.456], [0.396, 3.514, 2.962], [7.654, 6.01, 0.073], [10.072, 3.018, 7.966]], "Hf": [[9.301, 1.151, 5.71], [6.123, 4.309, 2.099], [9.892, 9.626, 8.818], [1.808, 8.809, 1.39], [2.942, 8.486, 8.672], [3.704, 1.7, 2.196], [6.487, 0.413, 1.113], [4.877, 7.466, 1.509], [1.123, 1.703, 0.458], [5.547, 5.991, 5.323], [2.846, 6.919, 4.13], [0.247, 6.345, 9.16], [6.676, 8.355, 9.068], [0.045, 8.467, 3.968], [2.73, 4.882, 7.721], [8.502, 7.881, 6.316], [3.416, 3.114, 4.962], [2.712, 4.999, 0.967], [8.578, 3.198, 0.023], [0.013, 4.896, 5.511], [1.955, 0.772, 7.209], [4.101, 2.374, 9.411]], "O": [[7.951, 1.395, 9.899], [9.421, 9.472, 5.424], [6.925, 4.366, 0.094], [1.524, 3.869, 4.549], [8.786, 7.305, 4.272], [6.105, 10.204, 9.642], [0.933, 6.721, 4.911], [2.776, 6.956, 1.976], [3.002, 1.302, 4.182], [1.193, 4.794, 2.077], [7.664, 1.605, 6.933], [4.268, 3.553, 3.063], [7.766, 1.306, 4.329], [1.59, 2.164, 2.445], [9.389, 5.523, 10.353], [4.847, 6.595, 3.451], [7.959, 9.562, 7.829], [8.846, 5.793, 6.378], [5.43, 0.907, 2.913], [2.375, 1.353, 9.194], [2.397, 6.854, 7.765], [2.877, 2.981, 0.59], [1.317, 9.588, 8.175], [0.403, 10.196, 2.867], [7.37, 2.652, 1.923], [2.118, 8.658, 3.591], [10.079, 1.98, 3.909], [1.081, 7.932, 10.062], [7.554, 5.904, 1.911], [6.284, 7.181, 0.114], [2.741, 2.767, 6.93], [9.859, 3.073, 6.205], [4.947, 8.234, 8.063], [3.716, 5.081, 5.769], [9.842, 2.599, 1.561], [1.898, 5.299, 9.695], [4.032, 7.655, 5.527], [4.141, 4.247, 8.886], [10.277, 8.067, 1.982], [7.614, 6.505, 8.667], [0.084, 2.881, 9.662], [6.783, 4.966, 4.056], [9.557, 4.616, 3.724], [0.164, 10.351, 0.211], [5.324, 2.344, 5.382], [10.207, 1.074, 7.783], [0.638, 4.727, 7.592], [6.357, 4.516, 6.769], [8.512, 3.762, 8.434], [6.585, 7.411, 6.208], [5.619, 1.904, 8.192], [0.923, 0.601, 5.513], [3.577, 8.394, 0.131], [9.907, 7.78, 7.858], [5.885, 10.017, 5.583], [8.591, 8.817, 10.273], [5.821, 9.151, 1.771], [5.098, 1.873, 0.604], [8.335, 0.148, 1.973], [3.479, 9.972, 7.104], [4.714, 5.36, 1.107], [2.645, 0.193, 1.265]]}}, "run_times": ["melt and quench on the learned potential PET-MAD-S 1.6, 6 runs (96 to 104 atoms): 3,373 to 3,731 s each on 4 vCPUs (Intel Xeon).", "r²SCAN+rVV10 relaxation in VASP, 6 runs (96 to 104 atoms): 254 to 562 s each on 16 vCPUs (AMD EPYC, Intel Xeon).", "r²SCAN response to a field in VASP, 4 runs (96 to 104 atoms): 673 to 1,293 s each on 16 vCPUs (AMD EPYC, Intel Xeon).", "r²SCAN+rVV10 force constants in VASP, 4 runs (96 to 104 atoms): 468 to 662 s each on 16 vCPUs (AMD EPYC).", "r²SCAN+rVV10 elastic constants in VASP, 6 runs (96 to 104 atoms): 765 to 1,369 s each on 16 vCPUs (AMD EPYC, Intel Xeon).", "HSE06 levels in VASP, 4 runs (96 to 104 atoms): 140 to 217 s each on 16 vCPUs (AMD EPYC, Intel Xeon).", "r²SCAN optical spectrum in VASP, 4 runs (96 to 104 atoms): 490 to 588 s each on 16 vCPUs (AMD EPYC, Intel Xeon)."]}